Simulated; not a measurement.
{"formula": "YbCmS3", "space_group": "Cmcm", "property": "plasma frequency and Fermi velocity", "method": {"name": "r²SCAN", "program": "The DFT code and BoltzTraP2 26.3.1", "known_error": "In our tests on 28 metals, its plasma frequencies missed the measured ones by 13% in the median and were mostly too high, most of all in the magnets Fe and FeSn, at 1.7 and 2.6 times the measured."}, "notes": ["BoltzTraP2 interpolated the bands from 1120 irreducible k-points. The sums over the Fermi surface are at 300 K, without spin–orbit coupling. The plasma frequency is Drude's, unscreened. All electrons are taken to have one mean free path λ, which isn't calculated. Correlations that make electrons heavier are left out.", "In reality an actinide's 5f bands are much changed by spin–orbit coupling and by correlation, which are left out, so these figures are only a rough guide wherever those bands reach the Fermi level.", "These are the figures of the magnetic order that is given, and can change much with that order.", "The remaining notes are on the crystal's structure and ground state.", "Rough estimates, from structures that learned potentials relaxed, put some other structures of this formula higher, and DFT didn't calculate them.", "Nearly all the compounds of Cm from which the hull is built are copies of like elements' compounds, so a missing competing phase is likelier than usual.", "r²SCAN binds trivalent Yb too weakly, by about 0.6 eV for each Yb atom beyond its usual error, and divalent YbCl₂ by 0.4, in our tests against measurement. It also puts Yb's filled 4f levels too high, which narrows the gap of a compound of divalent Yb or closes it.", "r²SCAN can give a metal moments that are too large, or that the real one lacks, and can choose the wrong order."], "caution": "The crystal's structure or ground state is in some doubt; see the notes after the results.", "structure": {"cell": {"a": 3.853, "b": 12.574, "c": 9.457}, "sites": [["Yb", "4a", 0, 0, 0], ["Cm", "4c", 0, 0.2515, 0.25], ["S", "4c", 0, 0.9089, 0.25], ["S", "8f", 0, 0.356, 0.5675]], "relaxed_in": "r²SCAN", "starting_structure": "a guess, made by putting other elements into another crystal's structure, with its cell estimated from like compounds, by learned potentials and a fit to DFT's volumes"}, "values": {"plasma_frequency_eV": 0.9, "rms_fermi_velocity_1e5_m_per_s": 1.24, "resistivity_times_mean_free_path_1e-16_ohm_m2": 118, "lowest_plasma_frequency_eV": 0.66, "highest_plasma_frequency_eV": 1.07, "resistivity_times_mean_free_path_along_best_axis_1e-16_ohm_m2": 85.3, "resistivity_times_mean_free_path_along_worst_axis_1e-16_ohm_m2": 262, "spin_polarisation_of_current_percent": -10}, "ground_state": {"method": "r²SCAN", "program": "dft", "energy_above_hull_meV_per_atom": 28, "magnetic_order": "ferrimagnetic", "kind_of_order_is_decided_in_this_method": false}, "notes_on_the_results": {"notes": ["The plasma frequency is 1.07 eV along c, 0.92 along a and 0.66 along b, with a root mean square of 0.90.", "The resistivity times λ is 85.3 × 10⁻¹⁶ Ω m² along a, 101 along c and 262 along b, with a harmonic mean of 118.", "The mean plasma frequency is 0.60 eV for the majority spin and 0.67 eV for the minority spin, which add in squares. In these sums the two spins have 0.42 and 0.04 states per eV and atom, with root-mean-square velocities of 0.87 and 3.07 × 10⁵ m/s. With one relaxation time, the current's spin polarisation is 10%, in favour of the minority spin.", "The remaining notes are on the crystal's structure and ground state.", "Two compounds that might be among its lowest competing phases, Yb₁₁Cm₄S₂₂ (structure by analogy, space group C2/m, with 37 atoms in its primitive cell) and Yb₃CmS₆ (structure by analogy, space group P2_1/m, with 20 atoms in its primitive cell), went uncalculated, so the energy above the hull may be too low.", "The magnetic order is undecided, since the lowest states are too close to rank with confidence.", "With an open 4f shell on Yb, the crystal may really have a gap: in our tests r²SCAN left none in NaYbS₂, to which HSE06 gave 2.2 eV."]}, "run_times": {"this_property": ["r²SCAN single point with band energies, 9 runs (10 atoms, 480 k-points, spin-polarised): from 2.2 min (bands at 171 k-points) to 4.5 min (bands at 320 k-points) on 16 vCPUs, summing to 29 min.", "BoltzTraP2, band interpolation and Boltzmann transport, 4 runs (10 atoms, 11 bands): from 4 s (71 irreducible k-points) to 8 s (1,120 irreducible k-points) on 4 vCPUs (AMD EPYC), summing to 20 s.", "Together these used 7.8 vCPU-hours."]}}